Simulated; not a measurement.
{"formula": "MnNp2N3", "space_group": "Immm", "property": "Bader charges", "method": {"name": "r²SCAN, with Bader's analysis of the density", "program": "our DFT code", "known_error": "In our tests on over 100 crystals, our DFT code's and VASP's mean charges of an element differed by 0.01 e in the median, and by about 0.3 e at most, in perchlorates, where our DFT code's match a calculation with all the electrons."}, "notes": ["A Bader charge is not an oxidation state: in a salt it's usually smaller, and in an alloy it also counts how the atoms share the space.", "Our own script averages the atoms' charges, and gives any maximum of the density on a bond between two like atoms of a non-metal or metalloid to those atoms.", "Electrons between the atoms, as in an electride, count as an atom's unless the density has a maximum there.", "The values leave out spin–orbit coupling.", "The remaining notes are on the crystal's structure and ground state.", "A partly filled 5f shell has several states in r²SCAN, and a calculation can end in one that is up to 0.1 eV per atom above the lowest, with another gap and another ranking of the magnetic orders. In our tests, r²SCAN's volumes for metals with moments on uranium, plutonium or americium ran from 6% too small to 15% too large.", "The ground state's moments on neptunium are the spins alone, without the orbital moments that spin–orbit coupling brings. The real moments on neptunium, and their order, may be quite different, and in many such metals they vanish.", "DFT can miss strong correlation in the 5f bands of neptunium, so the real states at the Fermi level may be quite different.", "r²SCAN can give a metal moments that are too large, or that the real one lacks, and can choose the wrong order."], "structure": {"cell": {"a": 3.373, "b": 3.786, "c": 12.294}, "sites": [["Mn", "2a", 0, 0, 0], ["Np", "4i", 0, 0, 0.3535], ["N", "2d", 0.5, 0, 0.5], ["N", "4i", 0, 0, 0.1655]], "relaxed_in": "r²SCAN", "starting_structure": "a calculated one, made by putting other elements into a structure from the Materials Project or the Crystallography Open Database and relaxing it with the learned potential PET-OMat"}, "values": {"mean_charges_e": {"Mn": 0.98, "Np": 1.93, "N": -1.61}, "mean_basin_volumes_Å3": {"Mn": 10.8, "Np": 16.9, "N": 11.3}}, "ground_state": {"method": "r²SCAN", "program": "our DFT code", "energy_above_hull_meV_per_atom": 0, "magnetic_order": "ferrimagnetic"}, "notes_on_the_results": {"notes": ["The remaining notes are on the crystal's structure and ground state.", "Spin–orbit coupling takes the ground state's density of states at the Fermi level from 0.30 to 0.39 per eV per atom."]}, "run_times": {"this_property": ["Our DFT code, r²SCAN single point with Bader charges (6 atoms, 1,125 k-points, spin-polarised): 50 s on 4 vCPUs (AMD EPYC)."]}}